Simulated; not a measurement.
{"case": "C in place of Ge or Si at the interface of Ti₅Si₃(0001) on Si₀.₅Ge₀.₅(111)", "method": "The results below are calculated by density functional theory, and not measured. Each follows the name of its functional. The learned potential PET-MAD relaxed 342 starting structures. From its lowest and undistorted sites, r²SCAN in our DFT code (PAW, 500 eV, Gaussian smearing of 0.1 eV) relaxed 10 to 0.02 eV/Å on a shifted 3×3 k-mesh, and gave the listed sites' values on 6×6. The slab has a dipole correction. Its two ends are held, at the distance that PET-MAD's relaxation or else the clean cell gave, unless r²SCAN's stress across it was over 0.3 GPa and so reset that. HSE06, also in our DFT code, ran on the whole cell at r²SCAN's structures. Its value is its difference from r²SCAN on 4×4, added to r²SCAN's. Taking that on 3×3 instead moves the energies and shifts that are given by up to 0.01 eV. For 4 of HSE06's sites our DFT code warned that a state with a gap or unpaired electrons might lie lower, which wasn't pursued. Band edges are the bulk crystal's in the same functional, placed in the cell by the potential at its atoms. For the lower density, only each region's lowest site, and any undistorted rival of a distorted one, were relaxed again by r²SCAN in a wider cell, with spin where they had it and values on 3×3. The meshes leave a change of under about 0.03 eV between the densities unresolved. A site has spin only where a moment is given. Nothing has spin–orbit coupling.", "check_against_measurements": "This method failed its check against measurements: r²SCAN missed 14 segregation and partition energies at silicides and germanides by 0.46 eV (root mean square), against 0.28 eV for guessing zero, though nearly all of those rest on one study each and about half weren't at equilibrium. Its shifts at the lowest site missed 22 measured changes in the effective barrier, mostly at unknown densities of dopant, by 0.26 eV, against 0.29 eV for guessing no change, and had the right sign for only 11 of the 15 that were 0.1 eV or more. No measurement tested the segregation energy from the semiconductor's interior, which site is lowest, the barriers themselves, or any value in HSE06 or at the lower density.", "numerical_checks": "In 24 cases at contacts, r²SCAN single points in VASP came within 0.08 eV of our DFT code's for one segregation energy each and any shift, and a finer k-mesh moved those by up to 0.04 eV. A longer search found no lower site for that energy but for a form of Se in Si that only a dense sheet can take. A slab thinner by a fifth moved four dopants' energies at one contact by up to 0.07 eV from the semiconductor's interior and 0.13 eV from the metal's.", "limits": "This is one ordered interface at 0 K, with one dopant atom in each cell. It has no steps, dislocations, vacancies, clusters or second phases, which can dominate a real sample, and nothing tests whether so much of the dopant would dissolve.", "interface": "Calculated figures here are r²SCAN's, unless another method is named. Ti₅Si₃ (Mn₅Si₃ type, space group P6_3/mcm, with a = 7.45 and c = 5.11 Å before straining) is laid with its (0001) face on Si₀.₅Ge₀.₅(111), and its [−1 0 1 0] direction along the semiconductor's [1 1 −2]. The semiconductor has r²SCAN's own lattice, and the contact is strained to fit it, by +5.4% both along that direction and across it. That leaves it under a mean tension of 11.2 GPa, which a relaxed film lacks. That stress lowers a dopant's energy inside the contact by about 0.35 eV for each 5 Å³ that it adds, and does the opposite for one that shrinks the crystal. This orientation was picked because it fits a small cell, and needn't be the one in which a real film grows. The SiGe is an ordered stand-in for the random alloy, in which every atom has two Si and two Ge neighbours. The Si₀.₅Ge₀.₅ ends in a plane of 2 Ge and 1 Si (a whole one has 4). The next plane has 3 Ti and 3 Si, and the one over it 2 Ti and 1 Si. At the interface, 1 Si lies off the contact's own sites, and is counted with it. The bonds from the semiconductor to the contact, up to 1.2 times the sum of the covalent radii, are 7 Ge–Ti of 2.62 to 3.10 Å, 5 Si–Ti of 2.62 to 2.94 Å, 3 Ge–Si of 2.55 to 2.77 Å and 1 Si–Si of 2.38 Å. The slab has 30 Å of the semiconductor under 15 Å of the contact. The contact's far face is held on the strained crystal's sites, and is bare. The clean slab is calculated without spin, though r²SCAN would give the contact moments of up to 0.6 μB an atom. Hydrogen closes every bond of the semiconductor's far face. The learned potential PET-MAD searched over where each crystal ends and how the two lie, with single atoms of Ti and Si added or removed, and r²SCAN relaxed 9 of its lowest structures. The lowest that stayed abrupt was taken. Short anneals with that potential then found no lower arrangement of the same atoms. The search may have missed a lower structure, and kept only abrupt ones, so any mixing or further reaction of the two crystals is left out. The structure wasn't compared with a measured one.", "definitions": "The segregation energy is that of the cell with C on the lowest site found at the interface, less that with it on the lowest found in one side's interior, both in place of Ge or Si. It is negative where the dopant prefers the interface, which reaches from about 4.2 Å under the boundary to 4.1 Å over it. The boundary is the height at which Si₀.₅Ge₀.₅, below, meets Ti₅Si₃. The energies in sites count from that lowest site at the interface. Every cell is neutral and has one dopant, so in an interior too the dopants form a sheet. Its carriers can pass to the other side, 1 to 2 nm away, so that reference isn't a bulk crystal's at a set Fermi level. The shift is the doped cell's barrier for electrons less the clean cell's, from the electrostatic potential at the deep atoms of each side, so that it includes any band bending in the first 1 to 2 nm. The barrier for holes changes by as much the other way. A barrier lies between the Fermi level and a band edge of bulk Si₀.₅Ge₀.₅, and is negative where the Fermi level is in that band. C was also tried in place of Ti or as an interstitial, with DFT only where the potential put that near the lowest. Sites that replace different atoms are compared at the chemical potentials that the crystals Si, Ge and Ti₅Si₃ set.", "warnings": ["In r²SCAN the fit leaves Ti₅Si₃ under a mean tension of 11.2 GPa, which can move a misfitting dopant's energy there by tenths of an eV from a relaxed film's.", "Some of these results are doubtful; see the notes after them."], "dopant_density_in_1e14_per_cm2": 1.88, "segregation_energy_eV": {"from the interior of Si₀.₅Ge₀.₅": {"r2SCAN": -2.94, "HSE06": -2.91}, "from the interior of Ti₅Si₃": {"r2SCAN": -3.37, "HSE06": -3.54}}, "electron_barrier_shift_eV": {"r2SCAN": -0.07, "HSE06": -0.09}, "lowest_site_at_the_interface": {"relaxed_in": "r2SCAN", "place": "the second atomic layer of Ti₅Si₃", "sort": "in place of Si", "height_over_the_boundary_A": 2.2, "neighbours": "6 Ti at 2.09 to 2.35 Å", "replaces_atom": 105}, "partition_energy_eV": {"inside Ti₅Si₃ less inside Si₀.₅Ge₀.₅": {"r2SCAN": 0.43, "HSE06": 0.63}}, "barriers_eV": {"r2SCAN": {"clean": {"for electrons": 0.47, "for holes": 0.13}, "doped": {"for electrons": 0.4, "for holes": 0.2}}, "HSE06": {"clean": {"for electrons": 0.62, "for holes": 0.3}, "doped": {"for electrons": 0.53, "for holes": 0.39}}}, "at_a_lower_density_in_r2SCAN": {"dopant_density_in_1e14_per_cm2": 0.63, "segregation_energy_eV": {"from the interior of Si₀.₅Ge₀.₅": -2.78, "from the interior of Ti₅Si₃": -3.49}, "electron_barrier_shift_eV": -0.02, "neighbours_at_the_interface": "6 Ti at 2.05 to 2.36 Å"}, "over_all_sorts_of_site_in_r2SCAN": {"lowest_sort": {"at the interface": "in place of Si", "inside Si₀.₅Ge₀.₅": "in place of Si", "inside Ti₅Si₃": "as an interstitial"}, "segregation_energy_eV": {"from the interior of Si₀.₅Ge₀.₅": -2.94, "from the interior of Ti₅Si₃": 1.23}, "electron_barrier_shift_eV": -0.07}, "sites": [{"relaxed_in": "r2SCAN", "place": "the interior of Si₀.₅Ge₀.₅", "sort": "in place of Ge", "height_over_the_boundary_A": -16.7, "neighbours": "2 Si at 2.05 to 2.06 Å and 2 Ge at 2.08 to 2.21 Å", "replaces_atom": 34, "counts_as_the_interface": false, "energy_eV": {"r2SCAN": 3.05}}, {"relaxed_in": "r2SCAN", "place": "the interior of Si₀.₅Ge₀.₅", "sort": "in place of Si", "height_over_the_boundary_A": -14.3, "neighbours": "2 Si at 1.97 to 2.04 Å and 2 Ge at 2.19 Å", "replaces_atom": 57, "counts_as_the_interface": false, "energy_eV": {"r2SCAN": 2.94, "HSE06": 2.91}}, {"relaxed_in": "r2SCAN", "place": "the sixth atomic layer of Si₀.₅Ge₀.₅", "sort": "in place of Si", "height_over_the_boundary_A": -7.9, "neighbours": "2 Si at 1.96 to 2.03 Å and 2 Ge at 2.17 to 2.18 Å", "replaces_atom": 65, "counts_as_the_interface": false, "energy_eV": {"r2SCAN": 2.85}}, {"relaxed_in": "r2SCAN", "place": "the third atomic layer of Si₀.₅Ge₀.₅", "sort": "in place of Si", "height_over_the_boundary_A": -4.0, "neighbours": "2 Si at 1.90 to 2.02 Å and 2 Ge at 2.16 to 2.17 Å", "replaces_atom": 79, "counts_as_the_interface": true, "energy_eV": {"r2SCAN": 2.67, "HSE06": 2.62}, "electron_barrier_shift_eV": {"r2SCAN": -0.1, "HSE06": -0.11}}, {"relaxed_in": "r2SCAN", "place": "the first atomic layer of Si₀.₅Ge₀.₅", "sort": "in place of Ge", "height_over_the_boundary_A": -0.6, "neighbours": "3 Si at 1.86 to 1.94 Å and 2 Ti at 2.19 to 2.47 Å", "replaces_atom": 81, "moved_off_that_site_A": 0.6, "largest_move_of_another_atom_A": 0.8, "counts_as_the_interface": true, "energy_eV": {"r2SCAN": 1.97}, "electron_barrier_shift_eV": {"r2SCAN": -0.18}}, {"relaxed_in": "r2SCAN", "place": "the first atomic layer of Si₀.₅Ge₀.₅", "sort": "in place of Ge", "height_over_the_boundary_A": -0.5, "neighbours": "2 Si at 1.83 to 1.93 Å and 2 Ti at 2.05 to 2.19 Å", "replaces_atom": 81, "moved_off_that_site_A": 0.7, "counts_as_the_interface": true, "energy_eV": {"r2SCAN": 2.09}, "electron_barrier_shift_eV": {"r2SCAN": -0.1}}, {"relaxed_in": "r2SCAN", "place": "the second atomic layer of Ti₅Si₃", "sort": "in place of Si", "height_over_the_boundary_A": 2.2, "neighbours": "6 Ti at 2.09 to 2.35 Å", "replaces_atom": 105, "counts_as_the_interface": true, "energy_eV": {"r2SCAN": 0.0, "HSE06": 0.0}, "electron_barrier_shift_eV": {"r2SCAN": -0.07, "HSE06": -0.09}}, {"relaxed_in": "r2SCAN", "place": "the interior of Ti₅Si₃", "sort": "as an interstitial", "height_over_the_boundary_A": 7.2, "neighbours": "6 Ti at 2.20 to 2.22 Å", "counts_as_the_interface": false, "energy_eV": {"r2SCAN": -1.23}}, {"relaxed_in": "r2SCAN", "place": "the interior of Ti₅Si₃", "sort": "in place of Si", "height_over_the_boundary_A": 8.5, "neighbours": "4 Ti at 2.13 to 2.31 Å", "replaces_atom": 112, "moved_off_that_site_A": 0.8, "counts_as_the_interface": false, "energy_eV": {"r2SCAN": 3.37, "HSE06": 3.54}}, {"relaxed_in": "r2SCAN", "place": "the interior of Ti₅Si₃", "sort": "as an interstitial", "height_over_the_boundary_A": 9.7, "neighbours": "6 Ti at 2.20 to 2.22 Å", "counts_as_the_interface": false, "energy_eV": {"r2SCAN": -1.17}}], "change_in_an_electrons_potential_energy": {"about": "In r²SCAN, with the dopant on that lowest site: the median over the other atoms in slices of 4 Å, against the deep atoms of Si₀.₅Ge₀.₅.", "height_over_the_boundary_A": [-30, -27, -23, -18, -14, -11, -6, -2, 2, 6, 10, 14], "eV": [0.0, 0.0, 0.0, 0.0, 0.0, 0.0, 0.0, -0.05, 0.01, 0.11, 0.07, 0.07]}, "structures": {"about": "Cartesian positions in Å, both relaxed in r²SCAN. The doped one has the lowest site at the interface, and began from PET-MAD's relaxed structure. Atoms count from 1.", "cell": [[3.9236, 6.7959, 0.0], [-7.8472, 0.0, 0.0], [0.0, 0.0, 60.7639]], "boundary_z": 38.28, "held_atoms": [1, 2, 3, 4, 13, 14, 15, 16, 25, 26, 27, 28, 131, 132, 133, 134, 135, 136, 137, 138], "clean": ["Si -3.925 4.602 8.063", "Ge -1.963 3.435 8.769", "Ge -1.963 1.110 8.037", "Si -0.001 0.017 8.863", "Si 0.001 0.054 11.219", "Ge -1.961 5.701 11.991", "Ge -1.964 3.386 11.210", "Si -0.003 2.272 12.037", "Si 0.000 2.311 14.403", "Ge -5.886 1.172 15.193", "Ge -1.965 5.651 14.429", "Si -0.003 4.526 15.238", "Si -0.001 4.602 8.062", "Ge 1.960 3.435 8.769", "Ge -5.887 1.110 8.037", "Si -3.925 0.017 8.862", "Si -3.923 0.054 11.218", "Ge 1.962 5.701 11.991", "Ge -5.888 3.386 11.210", "Si -3.927 2.272 12.035", "Si -3.924 2.310 14.402", "Ge -1.963 1.172 15.194", "Ge 1.958 5.651 14.429", "Si -3.927 4.526 15.235", "H -3.925 4.667 6.569", "H -1.963 1.046 6.500", "H -0.001 4.667 6.569", "H -5.888 1.046 6.500", "Si -0.001 4.568 17.606", "Ge 1.962 3.433 18.399", "Ge -5.889 1.119 17.632", "Si -0.004 6.786 18.439", "Si -3.925 0.032 20.810", "Ge 1.962 5.694 21.603", "Ge -5.888 3.380 20.836", "Si -3.928 2.251 21.643", "Si -3.925 2.294 24.014", "Ge -1.960 1.160 24.802", "Ge 1.960 5.640 24.041", "Si -3.930 4.511 24.857", "Si -3.928 4.553 27.234", "Ge -1.956 3.418 28.010", "Ge -1.960 1.107 27.238", "Si -3.928 6.778 28.063", "Si 0.001 0.027 30.443", "Ge -1.943 5.681 31.192", "Ge -1.951 3.361 30.449", "Si -0.014 2.236 31.330", "Si -3.924 4.567 17.602", "Ge -1.964 3.433 18.399", "Ge -1.966 1.119 17.632", "Si -3.928 6.785 18.433", "Si -0.001 0.031 20.802", "Ge -1.966 5.693 21.603", "Ge -1.967 3.380 20.836", "Si -0.005 2.250 21.631", "Si -0.002 2.292 23.998", "Ge -5.892 1.159 24.799", "Ge -1.970 5.639 24.042", "Si -0.005 4.508 24.833", "Si -0.001 4.550 27.199", "Ge 1.948 3.412 28.014", "Ge -5.897 1.105 27.233", "Si -0.007 6.773 28.014", "Si -3.925 0.025 30.373", "Ge 1.943 5.676 31.170", "Ge -5.909 3.349 30.455", "Si -3.924 2.236 31.218", "Si -0.021 2.264 33.738", "Ge -5.853 1.143 34.424", "Ge -1.909 5.637 33.627", "Si 0.007 4.500 34.562", "Si 0.105 4.795 36.967", "Ge -5.733 3.351 37.549", "Ge -5.653 0.936 36.883", "Si -3.915 2.264 33.576", "Ge -2.017 1.100 34.472", "Ge 1.905 5.627 33.595", "Si -3.932 4.529 34.270", "Si -3.913 4.677 36.593", "Ge -1.986 3.378 37.223", "Ge -2.347 0.851 36.961", "Si -0.076 0.141 37.522", "Ti -5.255 2.636 40.262", "Ti -1.227 0.363 40.229", "Ti -0.185 6.680 38.833", "Ti -3.491 4.781 39.179", "Ti -2.377 6.594 41.858", "Ti -2.340 3.151 41.785", "Ti 0.672 4.854 41.817", "Si -6.628 0.625 39.458", "Si -2.849 2.185 39.390", "Si 1.766 4.957 39.509", "Si 0.238 2.172 41.691", "Si -3.673 0.791 41.615", "Si -4.486 4.864 41.666", "Ti -1.328 0.348 42.931", "Ti -5.258 2.598 42.937", "Ti -0.344 3.162 44.219", "Ti -0.332 6.615 44.209", "Ti -3.324 4.878 44.217", "Si -6.806 0.755 44.251", "Si -2.872 2.215 44.225", "Si 1.743 4.875 44.243", "Si -1.313 4.951 40.336", "Ti -0.216 3.097 39.137", "Ti -5.260 2.613 45.488", "Ti -1.337 0.346 45.482", "Ti -2.333 6.601 46.741", "Ti -2.334 3.150 46.738", "Ti 0.657 4.875 46.744", "Si 0.196 2.221 46.737", "Si -3.729 0.731 46.738", "Si -4.404 4.877 46.739", "Ti -1.334 0.346 47.997", "Ti -5.255 2.608 50.495", "Ti -5.261 2.609 47.998", "Ti -1.335 0.343 50.497", "Ti -0.341 3.158 49.259", "Ti -0.341 6.595 49.258", "Ti -3.322 4.875 49.257", "Ti -2.324 6.590 51.761", "Ti -2.325 3.153 51.758", "Ti 0.651 4.871 51.759", "Si -6.793 0.735 49.250", "Si -2.866 2.221 49.243", "Si 1.731 4.875 49.248", "Si 0.204 2.212 51.788", "Si -3.722 0.736 51.789", "Si -4.403 4.874 51.788", "Ti -1.332 0.343 53.008", "Ti -5.255 2.608 53.008", "Ti -0.336 3.149 54.264", "Ti -0.336 6.598 54.264", "Ti -3.323 4.874 54.264", "Si -6.786 0.730 54.264", "Si -2.863 2.222 54.264", "Si 1.730 4.874 54.264"], "doped": ["Si -3.925 4.602 8.240", "Ge -1.963 3.435 8.946", "Ge -1.963 1.110 8.214", "Si -0.001 0.017 9.040", "Si -0.009 0.054 11.397", "Ge -1.972 5.700 12.171", "Ge -1.974 3.385 11.388", "Si -0.014 2.271 12.216", "Si -0.019 2.309 14.584", "Ge -5.905 1.170 15.375", "Ge -1.984 5.650 14.609", "Si -0.024 4.525 15.419", "Si -0.001 4.602 8.239", "Ge 1.960 3.435 8.946", "Ge -5.887 1.110 8.214", "Si -3.925 0.017 9.039", "Si -3.932 0.054 11.396", "Ge 1.951 5.700 12.170", "Ge -5.898 3.385 11.388", "Si -3.938 2.271 12.215", "Si -3.942 2.309 14.582", "Ge -1.983 1.170 15.375", "Ge 1.939 5.650 14.609", "Si -3.948 4.524 15.416", "H -3.925 4.667 6.746", "H -1.963 1.046 6.677", "H -0.001 4.667 6.746", "H -5.888 1.046 6.677", "Si -0.029 4.566 17.788", "Ge 1.933 3.431 18.582", "Ge -5.917 1.116 17.815", "Si -0.034 6.783 18.623", "Si -3.963 0.028 20.996", "Ge 1.923 5.690 21.790", "Ge -5.927 3.377 21.020", "Si -3.968 2.248 21.828", "Si -3.973 2.290 24.200", "Ge -2.008 1.156 24.986", "Ge 1.912 5.635 24.230", "Si -3.979 4.506 25.050", "Si -3.986 4.546 27.430", "Ge -2.013 3.409 28.207", "Ge -2.017 1.103 27.422", "Si -3.988 6.776 28.251", "Si -0.069 0.025 30.631", "Ge -2.009 5.681 31.364", "Ge -2.019 3.352 30.650", "Si -0.084 2.227 31.542", "Si -3.952 4.565 17.784", "Ge -1.993 3.431 18.582", "Ge -1.995 1.116 17.815", "Si -3.958 6.782 18.617", "Si -0.039 0.027 20.987", "Ge -2.005 5.689 21.790", "Ge -2.006 3.377 21.019", "Si -0.044 2.246 21.816", "Si -0.048 2.288 24.183", "Ge -5.940 1.155 24.985", "Ge -2.018 5.633 24.230", "Si -0.054 4.503 25.022", "Si -0.059 4.544 27.391", "Ge 1.888 3.404 28.208", "Ge -5.954 1.099 27.420", "Si -0.063 6.770 28.198", "Si -3.987 0.021 30.555", "Ge 1.875 5.670 31.358", "Ge -5.980 3.341 30.652", "Si -3.997 2.226 31.417", "Si -0.104 2.252 33.963", "Ge -5.931 1.122 34.638", "Ge -1.990 5.636 33.791", "Si -0.080 4.511 34.730", "Si 0.019 4.787 37.123", "Ge -5.852 3.353 37.615", "Ge -5.704 0.893 37.117", "Si -3.999 2.263 33.779", "Ge -2.113 1.084 34.680", "Ge 1.839 5.617 33.782", "Si -3.996 4.530 34.462", "Si -3.969 4.632 36.780", "Ge -2.028 3.315 37.338", "Ge -2.441 0.743 37.178", "Si -0.159 0.074 37.702", "Ti -5.209 2.667 40.343", "Ti -1.259 0.382 40.303", "Ti -0.314 6.549 39.146", "Ti -3.159 4.865 39.391", "Ti -2.212 6.434 41.727", "Ti -2.215 3.314 41.774", "Ti 0.491 4.889 41.733", "Si -6.769 0.873 39.565", "Si -2.885 2.155 39.451", "Si 1.898 4.949 39.586", "Si 0.291 2.140 41.740", "Si -3.629 0.856 41.694", "Si -4.501 4.893 41.719", "Ti -1.309 0.366 42.966", "Ti -5.224 2.624 42.971", "Ti -0.316 3.139 44.228", "Ti -0.316 6.614 44.219", "Ti -3.321 4.880 44.225", "Si -6.770 0.736 44.193", "Si -2.844 2.230 44.210", "Si 1.745 4.879 44.205", "C -1.306 4.916 40.512", "Ti -0.370 3.424 39.392", "Ti -5.246 2.608 45.483", "Ti -1.318 0.345 45.480", "Ti -2.319 6.604 46.739", "Ti -2.318 3.149 46.740", "Ti 0.676 4.876 46.743", "Si 0.211 2.223 46.739", "Si -3.714 0.729 46.734", "Si -4.385 4.878 46.734", "Ti -1.323 0.346 47.996", "Ti -5.247 2.606 50.495", "Ti -5.246 2.609 47.998", "Ti -1.329 0.344 50.495", "Ti -0.328 3.154 49.252", "Ti -0.330 6.598 49.250", "Ti -3.316 4.875 49.251", "Ti -2.320 6.591 51.761", "Ti -2.320 3.154 51.758", "Ti 0.655 4.871 51.758", "Si -6.780 0.733 49.248", "Si -2.853 2.224 49.243", "Si 1.738 4.875 49.248", "Si 0.208 2.211 51.787", "Si -3.718 0.735 51.788", "Si -4.399 4.874 51.787", "Ti -1.332 0.343 53.008", "Ti -5.255 2.608 53.008", "Ti -0.336 3.149 54.264", "Ti -0.336 6.598 54.264", "Ti -3.323 4.874 54.264", "Si -6.786 0.730 54.264", "Si -2.863 2.222 54.264", "Si 1.730 4.874 54.264"]}, "notes_on_the_results": {"warnings": ["In r²SCAN the segregation energy from Si₀.₅Ge₀.₅ changes by +0.16 eV at the lower density, so the main value isn't a lone dopant's.", "Inside Ti₅Si₃, r²SCAN puts C 4.61 eV lower as an interstitial, so the main value from there isn't counted from its lowest site.", "In r²SCAN C lies lower inside Ti₅Si₃ than on any site that was found at the interface."]}, "run_times": ["r²SCAN relaxation in our DFT code, 15 runs (138 to 139 atoms): 241 to 790 s each on 16 vCPUs (AMD EPYC).", "search of the dopant's sites with the learned potential PET-MAD (138 atoms): 586 s on 16 vCPUs (AMD EPYC).", "r²SCAN single point in our DFT code, 27 runs (2 to 139 atoms): 5 to 934 s each on 16 vCPUs (AMD EPYC, Intel Xeon).", "HSE06 single point in our DFT code, 5 runs (138 atoms): 444 to 649 s each on 60 vCPUs (AMD EPYC, Intel Xeon).", "HSE06 single point in our DFT code, 5 runs (138 atoms): 306 to 352 s each on 32 vCPUs (AMD EPYC).", "r²SCAN relaxation in our DFT code, 2 runs (414 atoms): 837 to 1,135 s each on 32 vCPUs (AMD EPYC).", "run in our DFT code that needed a larger machine, 2 runs (414 atoms): 1,206 to 1,341 s each on 32 vCPUs (AMD EPYC).", "r²SCAN relaxation in our DFT code, 2 runs (414 atoms): 666 to 1,059 s each on 60 vCPUs (AMD EPYC, Intel Xeon).", "r²SCAN single point in our DFT code, 4 runs (414 atoms): 436 to 532 s each on 60 vCPUs (Intel Xeon).", "r²SCAN band edges of a bulk crystal in our DFT code, 2 runs (4 atoms): 8 to 9 s each on 16 vCPUs (AMD EPYC).", "HSE06 band edges of a bulk crystal in our DFT code (4 atoms): 20 s on 16 vCPUs (AMD EPYC)."]}